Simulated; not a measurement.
{"fragment": "SiBr2I2", "formula": "SiBr2I2", "face": "Mo₃Si(110)", "about": "Part of a network of reactions for the thermal atomic layer deposition of Mo3Si on itself. The slab was cut from the crystal at rev-vdW-DF2's lattice (a = 4.891 Å), and is 6.7 Å thick, with its lowest 44% of atoms held and Si outermost. In rev-vdW-DF2 it had the lowest surface energy of 15 endings of 5 low-index faces that aren't polar, each in its smallest cell, at chemical potentials midway between those of the film's equilibria with its two neighbouring solids. In rev-vdW-DF2's tests of this slab with Cl, CO and an adatom, a finer k-mesh than the energies' moved an energy of adsorption by up to 0.008 eV (0.5%), a wider cell (where the site was the same) by 0.005 eV (0.3%), and more held layers by 0.05 eV (3.1%), where the percentages are of those energies' mean size.", "method": "Plane-wave PAW DFT. rev-vdW-DF2 made the structures and vibrations, from starts that learned potentials proposed, and r²SCAN+rVV10, optB88-vdW and RPBE are single points on those structures. optB88-vdW is close kin to rev-vdW-DF2, so their agreement shows little, and RPBE has no dispersion, so it binds large fragments too weakly. A star marks what is adsorbed. Each fragment is alone in its cell on a clean face, where a film that grows is crowded and rough. Energies are electronic, with no zero-point energy unless they say so. The slab is Mo48Si24, with its lowest 32 atoms held, in a cell of 1.35 nm² by 25 Å, with a dipole correction. Its k-mesh is 2×2 shifted for structures and 3×3 shifted for energies, which are extrapolated from a Gaussian smearing of 0.2 eV. Each energy had a search for lower electronic states. rev-vdW-DF2's also tested for a magnet, and the other methods have spin only where it found one. Free molecules and solids were relaxed in rev-vdW-DF2 too, in cells and meshes of their own, and each method has one cutoff for them and the slab. Atoms count as bonded within 1.22 times the sum of their covalent radii plus 0.1 Å, and hollows of different stacking aren't told apart. Wavenumbers are with the slab held still, so by the reduced mass the stretch of a bond to one of its atoms is too low, by up to about half where that atom is much the lighter.", "search": "The learned potential PET-MAD relaxed 64 starts, which were made by bringing the free molecule down onto the face, and as that could put its centre on the slab, 48 more that were docked. It then tried 32 changes to the lowest. Another learned potential relaxed 96 more starts. DFT relaxed 5 of the proposed structures.", "known_errors": ["Against 9 binding energies of H, O and small molecules on Ru, Rh and Ir, derived from measurements, the mean absolute error was 0.33 eV (29% of the mean size) in rev-vdW-DF2, 0.49 (43%) in r²SCAN+rVV10, 0.33 (29%) in optB88-vdW and 0.29 (25%) in RPBE. In rev-vdW-DF2, all of them were too strong. RPBE's error is mostly that of NH₃ and two alkanes, which it binds too weakly or not at all. In rev-vdW-DF2, 7 differences between them of over 0.2 eV (0.61 on average) were 25% off, and 100% had the right sign. So rev-vdW-DF2 missed our pass mark (0.2 eV and 25%, with differences under 50% off and 85% right in sign). Trends between faces are barely tested. No measured case had a halogen, a precursor or a large ligand, or was on Mo or a compound.", "A random 75 early fragments were searched again, about three times as hard and from another seed. In rev-vdW-DF2 that found a state over 0.1 eV lower (3% of a mean formation energy) in 6 of them, by at most 0.8 eV. The larger ones among them had had about 50 to 65 starts on PET-MAD, where later ones have 112."], "first_starts_that_became_something_else_on_PET-MAD": {"SiBr2I* + I*": 1}, "adsorption_energy_eV": {"reaction": "SiBr2I2(g) → SiBr2I2*", "rev-vdW-DF2": -2.34, "r²SCAN+rVV10": -2.24, "optB88-vdW": -2.35, "RPBE": -0.76, "range": "1.59 eV, 83% of their mean size (0.11 eV without RPBE)", "signs": "agree"}, "formation_energy_eV": {"reaction": "2 HBr(g) + SiH4(g) + 2 HI(g) → SiBr2I2* + 4 H2(g)", "rev-vdW-DF2": -5.15, "r²SCAN+rVV10": -5.17, "optB88-vdW": -5.25, "RPBE": -3.23, "range": "2.02 eV, 43% of their mean size (0.10 eV without RPBE)", "signs": "agree"}, "desorption": {"about": "Whole, by detailed balance with an ideal gas, assuming that every collision sticks with no barrier, on 15 sites a nm². It may react sooner. The adsorbate's atoms vibrate harmonically on a rigid slab, with imaginary modes and those under 50 cm⁻¹ raised to that, which understates the entropy of what is loosely bound.", "°C": [200, 300, 400], "rev-vdW-DF2_zero_point_change_on_adsorbing_eV": -0.0, "free_energy_of_adsorption_at_10_Pa_eV": {"rev-vdW-DF2": [-0.95, -0.67, -0.4], "r²SCAN+rVV10": [-0.85, -0.57, -0.3], "optB88-vdW": [-0.96, -0.69, -0.41], "RPBE": [0.63, 0.9, 1.18]}, "log10_rate_constant_per_s": {"rev-vdW-DF2": [-6.5, -2.4, 0.5], "r²SCAN+rVV10": [-5.5, -1.5, 1.2], "optB88-vdW": [-6.7, -2.5, 0.4], "RPBE": [10.3, 11.5, 12.3], "range": [17.0, 14.0, 11.9], "range_without_RPBE": [1.2, 1.0, 0.8]}}, "in_rev-vdW-DF2": {"bonded": "Si to 1 Si; Br to 1 Mo; I to 1 Mo (×2)", "bonds_to_the_slab_Å": {"Si2–Si(s)": [2.44], "Br3–Mo(s)": [2.67], "I4–Mo(s)": [2.94], "I5–Mo(s)": [2.85]}, "own_bonds_Å": {"Br1–Si2": 2.28, "Si2–Br3": 2.52, "Si2–I4": 2.63, "Si2–I5": 2.81}, "bader_charge_e": -0.66, "bader_charges_e": {"Br1": -0.6, "Si2": 1.1, "Br3": -0.5, "I4": -0.32, "I5": -0.34}, "work_function_eV": {"clean": 4.7, "with_it": 5.0}, "d_band_centre_of_the_bonded_atoms_when_clean_eV": -0.28, "largest_move_of_a_slab_atom_Å": 0.14, "wavenumbers_cm-1": "27 39 47 50 70 83 85 89 107 112 124 140 203 279 406", "poses_and_their_eV_above_it_on_the_structures_mesh": [["Si to 1 Si; Br to 1 Mo; I to 1 Mo (×2)", 0.0], ["Br to 1 Mo; Si to 1 Si; I to 1 Mo (×2)", 0.07], ["Br to 1 Mo (×2); Si to 1 Si; I to 1 Mo", 0.11], ["Br to 1 Mo (×2); Si to 1 Si; I to 1 Mo", 0.16], ["Si to 1 Si; Br to 1 Mo; I to 1 Mo (×2)", 0.25]], "structure_Å": "Br1 0.00 0.00 4.61; Si2 -0.51 -0.57 2.46; Br3 1.57 -1.95 2.13; I4 -2.09 -2.66 2.45; I5 -2.69 1.20 2.28; Si(s) -0.41 -0.20 0.04; Mo(s) 1.26 -2.17 -0.51; Mo(s) -1.97 -2.44 -0.48; Mo(s) -2.80 0.70 -0.52"}, "run_times": ["a search for a fragment's poses with the learned potential PET-MAD (77 atoms): 308 s on 16 vCPUs (AMD EPYC).", "relaxations with a learned potential, and not DFT (77 atoms): 13 s on one shared H100.", "rev-vdW-DF2 relaxation of a slab, 6 runs (72 to 77 atoms): 31 to 237 s each on 16 vCPUs (AMD EPYC, Intel Xeon).", "rev-vdW-DF2 single point on a slab, with a search for lower electronic states, 3 runs (72 to 77 atoms): 15 to 258 s each on 16 vCPUs (AMD EPYC).", "r²SCAN+rVV10 single point on a slab, with a search for lower electronic states, 2 runs (72 to 77 atoms): 108 to 122 s each on 16 vCPUs (AMD EPYC).", "optB88-vdW single point on a slab, with a search for lower electronic states, 2 runs (72 to 77 atoms): 43 to 66 s each on 16 vCPUs (AMD EPYC, Intel Xeon).", "RPBE single point on a slab, with a search for lower electronic states, 2 runs (72 to 77 atoms): 35 to 118 s each on 16 vCPUs (AMD EPYC, Intel Xeon).", "rev-vdW-DF2 force constants of an adsorbate by finite differences in the DFT code (77 atoms): 462 s on 16 vCPUs (AMD EPYC)."]}